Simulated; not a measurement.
{"material": "amorphous Zn₇₄Ge₂₆ oxide", "family": "amorphous oxide semiconductors", "design": {"base": "Zn", "second": "Ge", "second_percent": 26, "third": null, "third_percent": 0, "fourth": null, "fourth_percent": 0}, "nominal_atomic_percent": {"Ge": 11.5, "O": 55.75, "Zn": 32.74}, "method": "One cell of this glass, which learned potentials quenched from the melt and DFT then relaxed. One cell's values scatter about the glass's. Springs kept the hot anions from pairing. So fast a quench leaves more disorder than a real glass has, and the composition may really crystallise or unmix. VASP then calculated the cells in r²SCAN+rVV10 at one k-point, without spin. A cell counts as relaxed if no force is over 0.15 eV/Å. A learned potential proposes how the ions follow a strain or a field, and directions in which it slides are pinned. That can leave one cell's modulus a fifth too high. The moduli are Voigt's averages, an upper bound. Neighbours are counted within 1.32 times the cation's usual distance to its three nearest anions, and their means are over the cations. The mean bond length averages each kind of bond's median. The formation energy is from the elements' crystals and molecules, whose runs had their own cutoff and k-meshes, with no correction. The electrons' responses are plain r²SCAN's. ε∞ is from our DFT code, by perturbation theory on a 3×3×3 mesh, with the cells as VASP had relaxed them. The ions' part of κ is VASP's, with Born charges from a finite field at one k-point. The spectrum is VASP's, of independent electrons on a 3×3×3 mesh, with the empty bands raised by HSE06's shift. Tauc's line is fitted where α is 30,000 to 200,000 per cm, and no gap is given where it ends well below the cells' lowest transitions. The index is at 633 nm, from our DFT code's ε∞, with that spectrum's dispersion.", "check_against_measurements": {"summary": "Against measurements on dense films and bulk glasses of oxides and oxynitrides, this method's mean error, and its root-mean-square error in a change, were: density 1% low and 5% (45 cases); Young's modulus 18% low and 21% (29 cases); index 1% high and 3% (34 cases); dielectric constant κ 3% low and 37% (76 cases); Tauc gap 13% low and 23% (31 cases, and 1 with no value). Over amorphous materials of all sorts, they were 1% high and 2% for 50 bond lengths, and 1% high and 13% for 53 coordination numbers. No formation energy or thermal conductivity was compared. Those cases had ε∞ from VASP's finite field at one k-point, so the index and κ with our DFT code's ε∞ haven't been compared with measurements.", "properties": {"density": {"bar": "met", "least_change_taken_as_resolved": "12%"}, "Young's modulus": {"bar": "missed, with an error in a change of 21% (23% among films), against a bar of 11% and 64% for predicting no change", "least_change_taken_as_resolved": "26%"}, "refractive index": {"bar": "missed, with an error in a change of 4.1% among films, against a bar of 3.5% and 19% for predicting no change", "least_change_taken_as_resolved": "7%"}, "dielectric constant κ": {"bar": "missed, with an error in a change of 37% (45% among films), against a bar of 15% and 90% for predicting no change", "least_change_taken_as_resolved": "57%"}, "mean bond length": {"bar": "missed, with an error in a change of 2.7% among films, against a bar of 2% and 22% for predicting no change", "least_change_taken_as_resolved": "4%"}, "mean coordination number": {"bar": "missed, with an error in a change of 13% (15% among films), against a bar of 10% and 69% for predicting no change", "least_change_taken_as_resolved": "17%"}}}, "atoms_in_the_cell": {"Ge": 11, "O": 54, "Zn": 32}, "density_g_per_cm3": 5.137, "youngs_modulus_gpa": 78.523, "mean_coordination": 4.302, "mean_bond_length_angstrom": 1.937, "formation_energy_ev_per_atom": -1.617, "static_dielectric_constant": 11.286, "refractive_index": 1.969, "bulk_modulus_gpa": 78.115, "shear_modulus_gpa": 29.465, "electronic_dielectric_constant": 3.718, "hse06_gap_between_levels_at_gamma_ev": 2.859, "failures": [], "structure_from_the_learned_potential": {"cubic_cell_side_angstrom": 10.745, "positions_angstrom": {"Ge": [[3.642, 5.325, 9.007], [0.388, 1.461, 6.48], [1.166, 7.419, 8.62], [2.372, 9.503, 0.204], [5.69, 1.65, 0.338], [9.092, 1.292, 2.302], [2.985, 10.576, 6.354], [5.29, 3.594, 5.785], [6.939, 9.726, 9.535], [8.277, 3.726, 0.022], [8.071, 9.025, 1.617]], "O": [[8.558, 3.993, 6.309], [1.122, 5.447, 2.337], [6.758, 8.879, 0.423], [4.088, 9.734, 10.548], [9.237, 2.625, 1.129], [1.05, 2.4, 5.176], [6.599, 3.121, 0.869], [1.155, 7.554, 6.894], [7.734, 5.446, 0.371], [5.922, 5.208, 5.893], [3.68, 8.974, 6.223], [5.911, 5.535, 2.487], [4.24, 2.296, 10.372], [9.751, 8.805, 1.246], [8.571, 9.863, 9.101], [3.611, 6.531, 4.251], [1.207, 10.634, 6.558], [1.415, 5.297, 5.266], [10.335, 7.585, 9.349], [3.432, 3.401, 2.721], [6.12, 2.949, 4.323], [7.913, 0.033, 1.91], [2.495, 10.742, 1.604], [7.725, 6.16, 8.078], [1.696, 5.854, 9.326], [4.438, 9.058, 3.157], [7.647, 7.822, 2.797], [0.946, 10.427, 10.345], [6.366, 0.638, 9.841], [2.138, 8.031, 1.207], [5.352, 0.924, 1.905], [10.698, 0.69, 2.4], [3.672, 0.452, 7.822], [5.407, 5.092, 9.301], [3.561, 5.267, 0.176], [9.934, 4.557, 10.299], [1.273, 3.014, 0.437], [7.901, 3.131, 9.172], [2.341, 8.552, 9.239], [8.416, 1.77, 3.822], [9.572, 6.925, 5.2], [3.917, 6.534, 7.705], [2.881, 3.817, 8.345], [3.574, 3.543, 5.496], [0.406, 2.754, 7.762], [1.437, 8.846, 3.938], [9.195, 4.729, 3.122], [5.939, 8.817, 8.426], [5.692, 2.838, 7.302], [6.632, 10.538, 4.916], [6.413, 7.698, 5.487], [9.533, 9.549, 4.555], [9.428, 1.134, 6.626], [3.429, 0.61, 4.824]], "Zn": [[6.296, 1.056, 3.598], [10.677, 4.167, 1.498], [10.715, 9.485, 2.868], [9.039, 2.735, 7.691], [7.872, 5.907, 2.35], [0.185, 8.498, 5.503], [0.899, 3.768, 9.4], [8.339, 3.579, 4.49], [2.874, 7.777, 3.006], [5.661, 5.352, 0.459], [1.857, 3.925, 6.528], [4.084, 9.308, 8.589], [6.75, 4.371, 8.081], [5.978, 7.054, 7.372], [8.428, 0.228, 5.303], [2.583, 4.956, 3.697], [5.366, 3.708, 2.701], [3.125, 3.379, 0.791], [5.265, 9.208, 4.974], [1.113, 1.169, 0.866], [8.725, 5.885, 6.489], [10.097, 9.427, 10.077], [4.179, 2.228, 8.403], [8.97, 6.225, 9.587], [1.902, 6.205, 0.7], [8.108, 8.202, 4.703], [2.84, 6.911, 6.045], [4.994, 9.722, 1.474], [10.629, 5.639, 4.145], [5.558, 6.364, 4.298], [2.795, 10.246, 3.384], [2.75, 2.302, 4.205]]}}, "structure_relaxed_by_dft": {"cubic_cell_side_angstrom": 10.667, "positions_angstrom": {"Ge": [[3.615, 5.299, 8.951], [0.352, 1.436, 6.397], [1.123, 7.36, 8.554], [2.372, 9.468, 0.182], [5.632, 1.602, 0.361], [9.035, 1.267, 2.302], [2.949, 10.484, 6.309], [5.227, 3.542, 5.754], [6.903, 9.666, 9.42], [8.195, 3.694, 0.044], [8.053, 8.942, 1.577]], "O": [[8.498, 3.979, 6.279], [1.118, 5.445, 2.347], [6.749, 8.764, 0.368], [4.103, 9.608, 10.458], [9.173, 2.59, 1.123], [0.987, 2.351, 5.062], [6.542, 3.071, 0.915], [1.115, 7.506, 6.836], [7.661, 5.426, 0.386], [5.832, 5.171, 5.902], [3.651, 8.878, 6.216], [5.86, 5.528, 2.466], [4.184, 2.264, 10.32], [9.736, 8.707, 1.219], [8.538, 9.859, 9.003], [3.601, 6.462, 4.228], [1.163, 10.517, 6.469], [1.416, 5.259, 5.251], [10.226, 7.551, 9.297], [3.431, 3.367, 2.7], [6.088, 2.952, 4.288], [7.863, 0.023, 1.843], [2.502, 0.038, 1.57], [7.681, 6.126, 8.023], [1.651, 5.795, 9.269], [4.437, 8.942, 3.137], [7.585, 7.777, 2.778], [0.964, 10.424, 10.225], [6.304, 0.638, 9.747], [2.077, 8.012, 1.207], [5.301, 0.851, 1.915], [10.652, 0.689, 2.39], [3.59, 0.433, 7.797], [5.382, 5.057, 9.228], [3.546, 5.3, 0.193], [9.842, 4.526, 10.224], [1.262, 3.053, 0.452], [7.802, 3.077, 9.129], [2.3, 8.488, 9.18], [8.334, 1.738, 3.813], [9.53, 6.902, 5.137], [3.868, 6.534, 7.677], [2.871, 3.782, 8.301], [3.511, 3.471, 5.467], [0.419, 2.739, 7.673], [1.481, 8.801, 3.934], [9.14, 4.681, 3.094], [5.923, 8.758, 8.298], [5.669, 2.76, 7.25], [6.522, 10.501, 4.961], [6.404, 7.628, 5.455], [9.47, 9.527, 4.485], [9.327, 1.093, 6.629], [3.446, 0.597, 4.796]], "Zn": [[6.216, 1.049, 3.596], [10.579, 4.153, 1.517], [0.04, 9.407, 2.818], [8.937, 2.701, 7.657], [7.826, 5.876, 2.353], [0.196, 8.522, 5.476], [0.877, 3.74, 9.325], [8.254, 3.551, 4.464], [2.851, 7.688, 2.979], [5.605, 5.428, 0.457], [1.819, 3.886, 6.505], [4.046, 9.156, 8.481], [6.713, 4.335, 7.994], [5.934, 6.968, 7.318], [8.325, 0.219, 5.296], [2.591, 4.889, 3.69], [5.377, 3.675, 2.63], [3.114, 3.399, 0.786], [5.227, 9.117, 4.969], [1.112, 1.211, 0.853], [8.686, 5.878, 6.436], [10.056, 9.409, 9.982], [4.156, 2.182, 8.36], [8.881, 6.194, 9.546], [1.843, 6.197, 0.679], [8.07, 8.171, 4.675], [2.794, 6.842, 5.994], [5.031, 9.543, 1.451], [10.585, 5.644, 4.089], [5.538, 6.325, 4.269], [2.84, 10.182, 3.327], [2.7, 2.249, 4.131]]}}, "run_times": ["r²SCAN response to a field in our DFT code, 3 runs (97 to 102 atoms): 28 to 33 s each on one H100."]}